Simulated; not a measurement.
{"formula": "TiAu", "space_group": "P4/nmm", "property": "optical response and colour of a metal", "method": {"name": "r²SCAN", "program": "dft", "known_error": "In our tests on 21 metals, its reflectance near 633 nm missed the measured one by 4 percentage points in the median, but by 19 to 28 in copper, TiN and AuAl₂, and in an earlier test by 38 in VN."}, "notes": ["The spectrum is that of independent particles, without local fields or spin–orbit coupling. The free electrons' damping isn't calculated, but taken as 0.1 eV. The transitions between bands are smeared by 0.1 eV, and their lifetimes, which would smooth peaks and dips, are left out.", "A reflectance is a flat surface's at normal incidence, and the colour is that of its mirror reflection in daylight. They and ε are means over polarisations. The film is free-standing and has that mean ε, and the sunlight is AM1.5G. The sphere is far smaller than the wavelength, and a value for a range is a mean over photon energy. The dip is the lowest clear local minimum from 390 to 750 nm, and its place is only rough.", "r²SCAN puts the filled d bands of Au too high, so any transitions from them begin too low, in a true metal by some tenths of an eV.", "The lowest plasmon is taken as the first energy at which ε₁ rises through zero with an ε₂ under 2, or under 5 if that zero is sharp. The strongest peak of energy loss can lie far higher. Over 8 eV ε₁ often grazes zero, so the plasmon can be many eV wide, and another zero could have counted. Its energy hasn't been tested against measurement.", "The remaining notes are on the crystal's structure and ground state.", "A real form can lie above another if it is made at high pressure or temperature. DFT can also misrank two forms, as r²SCAN puts rutile above anatase, and hcp Co above bcc."], "caution": "The crystal's structure or ground state is in some doubt; see the notes after the results.", "values": {"unscreened_plasma_energy_of_free_electrons_eV": 4.07, "least_unscreened_plasma_energy_over_polarisations_eV": 3.01, "polarisation_of_plasmon_and_onset": "across c", "lowest_plasmon_eV": 12.47, "interband_onset_eV": null, "reflectance_percent": {"450 nm": 48, "550 nm": 56, "633 nm": 57, "650 nm": 56}, "permittivity_at_633_nm": {"ε1": 4.6, "ε2": 26}, "dip_in_reflectance": {"wavelength_nm": 450, "reflectance_percent": 48}, "interband_ε2": {"0.5 eV": 7.0, "0.75 eV": 35, "1 eV": 33, "1.25 eV": 27, "1.5 eV": 31, "2 eV": 27, "3 eV": 18, "5 eV": 12}, "colour_CIELAB": {"L*": 80, "a*": 0, "b*": 7, "C*": 7}, "sunlight_absorbed_by_an_opaque_piece_percent": 44, "daylight_through_a_10_nm_film_percent": 20, "width_of_hyperbolic_range_eV": 0.01, "absorption_of_a_small_sphere_in_water_um2_per_um3": {"400 to 700 nm": 13, "700 to 1350 nm": 4.1}, "mean_interband_ε2_from_800_to_2500_nm": 28}, "structure": {"origin_choice": 2, "cell": {"a": 3.326, "c": 6.085}, "sites": [["Ti", "2c", 0.25, 0.25, 0.136], ["Au", "2c", 0.25, 0.25, 0.6395]], "relaxed_in": "r²SCAN", "starting_structure": "a calculated one from the Materials Project"}, "ground_state": {"method": "r²SCAN", "program": "dft", "energy_above_hull_meV_per_atom": 6, "magnetic_order": "none"}, "notes_on_the_results": {"notes": ["The free electrons' plasma energy is 4.07 eV (4.5 across c and 3.0 along c). The plasmon is given for light polarised across c, where the crystal conducts best. That polarisation's ε₁ first rises through zero at 0.61 eV, but with an ε₂ of 26 that is too damped to count as a plasmon. The lowest zero that is sharp, or has little loss, is the plasmon at 12.47 eV.", "Up to 8 eV, the mean ε₂ of the transitions between bands has local peaks of 35 at 0.9 eV and 13 at 5.2 eV. For light polarised across c, the ε₂ of the transitions between bands is already over 1 at 0.3 eV, the lowest energy that is looked at, so no onset is given. A clear window, in which it stays under 1 just above the plasmon, is looked for only where the plasmon lies under 5 eV.", "At 633 nm, by axis, ε is −0.32 + 25i across c and 15 + 29i along c. Depending on the polarisation, it reflects 58% across c and 55% along c, a contrast of 3 points.", "Between 0.5 and 5 eV, a small sphere of it in water absorbs with its most prominent peak at 3.92 eV, where its cross-section for each volume is 43 μm² per μm³ and ε is −1.0 + 8.3i for the polarisation that absorbs most. The sphere's plasmon needs ε₁ near −3.5 and a small ε₂.", "From 1.61 eV to 2.57 eV, ε₁ is negative for one polarisation and positive for another, and that is the widest of several such stretches. But to count as hyperbolic it has to be larger in size than ε₂ in both, and no such range is 0.05 eV wide. Within that stretch it comes nearest at 2.11 eV, where ε is −3.7 + 23i across c and 5.4 + 31i along c.", "The remaining notes are on the crystal's structure and ground state.", "The crystal lies 6 meV per atom above another structure of this formula, one from the Materials Project in space group Pmma."]}, "run_times": {"this_property": ["r²SCAN single point with independent-particle optics (4 atoms, 810 k-points, 31 empty bands): 12 min on 4 vCPUs (AMD EPYC)."]}}